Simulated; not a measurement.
{"formula": "ScPd2Al3", "space_group": "P6/mmm", "property": "relaxed structure and formation energy", "method": {"name": "r²SCAN", "program": "dft", "known_error": "On alloys and other crystals with few anions or none in our tests, it missed measured formation enthalpies by 0.05 eV per atom and volumes by 1.5% on average. Its competing phases and elements may have used any of our builds. Put on one zero, their energies agreed within 0.13 meV per atom in nine of ten, but about one magnetic run in fifty ended in another state."}, "notes": ["A learned potential took the relaxation's first steps, and DFT finished it. No distortion of lower symmetry was looked for, except any that an order of spins or orbitals brings, so the crystal may be unstable against one.", "The hull is built from a list of measured and predicted phases of these elements, in the same method. Most of those were relaxed by a learned potential and then loosely by DFT, which in a few left the potential's cell as it was.", "In our tests the cohesive energies of 22 transition metals missed by 0.4 eV per atom on average, and a compound carries its elements' errors in proportion.", "The states at the Fermi level are averaged over about 0.1 eV.", "The formation energy is relative to hcp Sc (ferromagnetic in r²SCAN, unlike the real metal; the moments lower that metal by about 40 meV per Sc atom), fcc Pd (ferromagnetic in r²SCAN, unlike the real metal; the moments lower that metal by about 10 meV per Pd atom) and fcc Al.", "Our list of phases has no other structure of this formula, so none was compared."], "structure": {"cell": {"a": 5.246, "c": 4.177}, "sites": [["Sc", "1a", 0, 0, 0], ["Pd", "2c", "1/3", "2/3", 0], ["Al", "3g", 0.5, 0, 0.5]], "relaxed_in": "r²SCAN", "before_relaxation": {"source": "a calculated one from the Alexandria database", "space_group": "P6/mmm", "cell": {"a": 5.289, "c": 4.19}, "sites": [["Sc", "1a", 0, 0, 0], ["Pd", "2c", "1/3", "2/3", 0], ["Al", "3g", 0.5, 0, 0.5]]}}, "values": {"formation_energy_eV_per_atom": -0.802, "energy_above_hull_meV_per_atom": 47, "cohesive_energy_eV_per_atom": 4.64, "band_gap_eV": 0.0, "states_at_fermi_level_per_eV_per_atom": 0.38, "unenhanced_sommerfeld_coefficient_mJ_per_K2_per_mol_of_atoms": 0.9, "density_g_per_cm3": 5.65, "volume_Å3_per_atom": 16.59, "magnetic_order": "none", "dimensions_of_bonding": 3, "is_polar": false, "nearest_neighbours_Å": {"Pd–Al": 2.58, "Sc–Pd": 3.03}, "neighbours": {"Sc": "6 Pd at 3.03 Å and 12 Al at 3.35 Å", "Pd": "6 Al at 2.58 Å, 3 Sc at 3.03 Å and 3 Pd at 3.03 Å", "Al": "4 Pd at 2.58 Å, 4 Al at 2.62 Å and 4 Sc at 3.35 Å [distorted icosahedron]"}, "lowest_mixture_of_other_formulas": [{"formula": "ScPdAl2", "space_group": "Cmcm", "share_of_atoms": 0.667, "formation_energy_eV_per_atom": -0.809, "structure_is_by_analogy": true}, {"formula": "PdAl", "space_group": "P2_13", "share_of_atoms": 0.333, "formation_energy_eV_per_atom": -0.926, "structure_is_from": "the Materials Project"}], "energy_above_that_mixture_meV_per_atom": 47}, "notes_on_the_results": {"notes": ["No lower state came from starting with parallel or opposed spins."]}, "run_times": {"relaxation_and_ground_state": ["The learned potential PET-MAD, first guess at the structure, which DFT may not use (6 atoms): 10 s on 4 vCPUs (Intel Xeon).", "r²SCAN single point, 10 runs: from 5 s (6 atoms, 441 k-points, light settings) to 10 s (12 atoms, 245 k-points, spin-polarised, light settings) on 4 vCPUs (AMD EPYC), summing to 67 s.", "r²SCAN single point, 2 runs (12 atoms, spin-polarised, light settings): 7 s (216 k-points) and 8 s (240 k-points) on 16 vCPUs (AMD EPYC).", "r²SCAN relaxation (6 atoms, 441 k-points, 5 steps): 11 s on 4 vCPUs (AMD EPYC).", "r²SCAN relaxation (6 atoms, 1,200 k-points, 4 steps): 7 s on 16 vCPUs (AMD EPYC).", "r²SCAN single point with band energies (6 atoms, 640 k-points, bands at 209 k-points): 11 s on 4 vCPUs (AMD EPYC).", "Together these used 12 vCPU-minutes."]}}